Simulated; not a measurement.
{"formula": "LaAcH6", "space_group": "R-3m", "property": "spin–orbit splittings at the band edges", "method": {"name": "r²SCAN with spin–orbit coupling", "program": "dft", "known_error": "In our tests on 11 semiconductors with no atom heavier than tellurium, r²SCAN's split-off energies were typically 5% under the measured ones (in Carrier and Wei, arXiv:cond-mat/0403409), while its gaps are usually too narrow, and its spin splittings have had only one test against measurement (Sakano et al., arXiv:1205.3005)."}, "notes": ["The bands, and so the gap, were made self-consistent with spin–orbit coupling, with no atom moved.", "The crystal has an inversion, which with time reversal keeps every level twofold, so no band's spins are split."], "structure": {"cell": {"a": 4.028, "c": 19.736}, "sites": [["La", "3a", 0, 0, 0], ["Ac", "3b", 0, 0, 0.5], ["H", "6c", 0, 0, 0.1219], ["H", "6c", 0, 0, 0.2497], ["H", "6c", 0, 0, 0.3721]], "relaxed_in": "r²SCAN", "starting_structure": "a calculated one from the Alexandria database"}, "values": {"r²SCAN_gap_without_the_coupling_eV": 0.53, "r²SCAN_gap_with_the_coupling_eV": 0.47, "valence_top_at": "Γ", "conduction_bottom_at": "Γ", "valence_spin_splitting_meV": 0, "valence_spin_splitting_coefficient_α_eV_Å": 0, "conduction_spin_splitting_meV": 0, "conduction_spin_splitting_coefficient_α_eV_Å": 0}, "ground_state": {"method": "r²SCAN", "program": "dft", "energy_above_hull_meV_per_atom": 10, "magnetic_order": "none"}, "notes_on_the_results": {"notes": ["Without the coupling, the conduction edge at Γ has three levels within 244 meV. With it, the second pair of levels there lies 109 meV higher than the first, and the third 303 meV higher. The closest fit to one threefold level has a split-off energy of 134 meV. That doesn't count as a value, since they may be unrelated f levels of Ac or La.", "Without the coupling, the valence edge isn't a threefold level that lies clear of the other bands, so it gets no split-off energy.", "The remaining notes are on the crystal's structure and ground state.", "At its size, the gap in r²SCAN is typically 20 to 40% too narrow, by our tests, and can be under half the real one."]}, "run_times": {"this_property": ["r²SCAN+SOC single point with band energies (8 atoms, 196 k-points, with a search for the band edges over many further k-points): 26 s on 16 vCPUs (Intel Xeon)."]}}